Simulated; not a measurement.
{"series": "Exchange of hydroxide, oxide or water for HF, to give Ta(V) with 4 × fluoride, at a net charge of q", "what_changes": "the net charge q, by protons", "about": "These values are gathered from the members' own records, and the series may have further members that aren't given here. A pair of members is compared in the methods that have both. The methods disagree on it if two put it in opposite orders, each by more than any stated margin, and it's otherwise too close to tell if one is within that margin. Signs are counted likewise. A percentage is null where the mean size is within the margin. Agreement between methods doesn't show that they're right.", "quantities": [{"quantity": "log₁₀ K of exchange, with no outer waters", "methods_and_checks": ["Single points in def2-TZVPD and SMD water, with any CCSD(T) in a local approximation (DLPNO) and near its basis limit, on B3LYP-D4's structures and vibrations of the lowest forms that a learned potential proposed, at 25 °C. Each species' form was chosen by ωB97M-V, allowing for outer waters, and so needn't be its lowest without them, or in another method. We found too few measured constants of this sort to check it. As a rough guide, this is the check of our binding constants. Against 553 binding constants that were measured, or follow from measured constants, ωB97M-V's values with no outer waters were 9.3 powers of ten off on average (185% of their mean size), with a mean error of +9.3.", "The local approximation can err more for a metal's oxo ions than for other species. On seven such reactions it was within 0.04 eV of canonical CCSD(T) for four, and off by 1.0, 2.2 and 2.3 powers of ten for the rest, the last being for HMnO₄'s pKa with no outer waters, which it puts at −2.0 against the canonical −4.3 (about 50% off)."], "members": [{"member": "q = 0", "note": "[TaF₃(OH)₂(H₂O)] + HF ⇌ [TaF₄(OH)(H₂O)] + H₂O.", "ωB97M-V": 8.5, "PBE0-D3(BJ)": 8.2, "r²SCAN-D4": 8.9, "LC-ωPBE-D3(BJ)": 8.9, "CCSD(T)": 8.4}, {"member": "q = −1", "note": "[TaOF₃(OH)(H₂O)]⁻ + HF ⇌ [TaF₄(OH)₂]⁻ + H₂O.", "ωB97M-V": 10.4, "PBE0-D3(BJ)": 9.9, "r²SCAN-D4": 10.9, "LC-ωPBE-D3(BJ)": 11.3}]}, {"quantity": "the product's shortest bond from the centre to that ligand, in Å", "methods_and_checks": ["B3LYP-D4 in C-PCM water, with no outer waters. Each species' form was chosen by ωB97M-V, allowing for outer waters, and so needn't be its lowest without them, or in another method."], "members": [{"member": "q = 0", "note": "In [TaF₄(OH)(H₂O)].", "B3LYP-D4": 1.922}, {"member": "q = −1", "note": "In [TaF₄(OH)₂]⁻.", "B3LYP-D4": 1.951}]}]}